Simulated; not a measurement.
{"formula": "BaIn2Sb2", "space_group": "P6_3/mmc", "property": "orbital make-up of the electronic states", "method": {"name": "r²SCAN+rVV10, with Löwdin's projections of the states", "program": "our DFT code", "known_error": "In our tests on 61 crystals, our DFT code and VASP agreed within 0.05 eV on a centre and 1 point on a share nine times in ten, but another choice of orbitals often changes a share by 10 to 60% of itself, and typically moves a centre by 0.1 eV, or by 0.3 for an early metal's d and 0.7 for a metal's p."}, "notes": ["Our DFT code projects the states on free atoms' orbitals, made orthogonal by Löwdin's method, and our own script averages over energy, so counts and shares are approximate.", "A shell's centre is the mean energy of the middle 80% of its filled states, over all its element's atoms, and its marks are the means around their 10% and 90% points. Its count includes its share of the bonds, so a formally empty shell has one too.", "Energies are from the Fermi level, and states are counted down to −17 eV. A shell may have gaps between its marks, so its centre is a mean and needn't be a level. Weight in a distant band can pull a mark far out, and the centre too.", "Densities of states are of both spins, and are converged to about 5%, except beside narrow peaks and in dips. Those at the Fermi level are averaged over about 0.1 eV, so beside a steep edge they take in its tail.", "The rest of the states lies in shells that aren't named, such as most elements' outer s, or in no orbital, as between the atoms. Most metals' empty p shells aren't projected on, so their neighbours' counts and shares take in part of that weight.", "The empty d shell of Ba is projected on for the shares, and not for the counts.", "The d shell of Ba is wide enough to take in part of the neighbours' states, so its weight at the Fermi level can be too high.", "These states are calculated without spin–orbit coupling, which would split Ba 5p, In 5p and Sb 5p.", "The remaining notes are on the crystal's structure and ground state.", "The ground state's two gaps alone don't show whether spin–orbit coupling has inverted the bands."], "caution": "The crystal's structure or ground state is in some doubt; see the notes after the results.", "values": {"filled_shells": {"Ba 5p": {"electrons_per_atom": 6.0, "centre_eV": -14.47, "lower_mark_eV": -14.6, "upper_mark_eV": -14.0}, "In 5s": {"electrons_per_atom": 1.2, "centre_eV": -6.3, "lower_mark_eV": -10.1, "upper_mark_eV": -3.3}, "In 5p": {"electrons_per_atom": 1.9, "centre_eV": null, "lower_mark_eV": null, "upper_mark_eV": -1.6}, "Sb 5s": {"electrons_per_atom": 1.6, "centre_eV": -9.73, "lower_mark_eV": -10.8, "upper_mark_eV": -6.7}, "Sb 5p": {"electrons_per_atom": 4.0, "centre_eV": -2.8, "lower_mark_eV": -5.8, "upper_mark_eV": -1.5}}, "states_at_the_fermi_level_per_eV_per_atom": 0.002, "mean_states_per_eV_per_atom_in_ranges_from_the_fermi_level": {"−1.5 to 0 eV": 0.14, "−0.3 to 0 eV": 0.007, "0 to 0.3 eV": 0.002, "0 to 1.5 eV": 0.5}, "shares_at_the_fermi_level_percent": {"Sb 5p": 55, "In 5s": 16, "In 5p": 9, "Sb 5s": 8, "Ba 5d": 6, "the rest": 5}, "states_at_the_fermi_level_per_eV_per_atom_of_its_element": {"Ba 5d": 0.001, "In 5s": 0.001, "In 5p": 0.0, "Sb 5s": 0.0, "Sb 5p": 0.002}}, "structure": {"cell": {"a": 4.61, "c": 19.187}, "sites": [["Ba", "2a", 0, 0, 0], ["In", "4f", "1/3", "2/3", 0.1773], ["Sb", "4f", "1/3", "2/3", 0.6172]], "relaxed_in": "r²SCAN+rVV10", "starting_structure": "a calculated one, made by putting other elements into a structure from the Materials Project or the Crystallography Open Database and relaxing it with the learned potential PET-OMat"}, "ground_state": {"method": "r²SCAN+rVV10", "program": "our DFT code", "energy_above_hull_meV_per_atom": 0, "magnetic_order": "none"}, "notes_on_the_results": {"notes": ["Part of In 5p lies far down, among the s bands, which pull its lower mark down to −9.9 eV, and can pull its centre too, which comes out at −3.86 eV, so neither is given as a value.", "Within 1.5 eV of the Fermi level the density of states, per eV and atom and averaged over about 0.1 eV, is highest (1.28) at +0.95 eV. It stays above half of that from +0.73 to +1.33 eV. Unaveraged, it is under 0.002, as in a gap or a very light band, from about −0.07 to +0.17 eV.", "The remaining notes are on the crystal's structure and ground state.", "The ground state's bands, in r²SCAN+rVV10, touch or overlap only slightly, and that functional can close a real gap."]}, "run_times": {"this_property": ["Our DFT code, r²SCAN+rVV10 single point with density of states, 2 runs (10 atoms, 192 k-points, 1,156-point k-mesh for the density of states): 23 to 29 s each on 16 vCPUs (AMD EPYC).", "Of these, the runs added for the analysis of the shells (methods run: r²SCAN+rVV10) used 7.7 vCPU-minutes.", "Of these, the runs added for the analysis of the Fermi level (methods run: r²SCAN+rVV10) used 6.1 vCPU-minutes.", "A calculation may also rest on runs that weren't added for it."]}}